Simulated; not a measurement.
{"formula": "NbRhPt", "space_group": "Cmcm", "property": "optical response and colour of a metal", "method": {"name": "r²SCAN", "program": "dft", "known_error": "In our tests on 21 metals, its reflectance near 633 nm missed the measured one by 4 percentage points in the median, but by 19 to 28 in copper, TiN and AuAl₂, and in an earlier test by 38 in VN."}, "notes": ["The spectrum is that of independent particles, without local fields or spin–orbit coupling. The free electrons' damping isn't calculated, but taken as 0.1 eV. The transitions between bands are smeared by 0.1 eV, and their lifetimes, which would smooth peaks and dips, are left out.", "A reflectance is a flat surface's at normal incidence, and the colour is that of its mirror reflection in daylight. They and ε are means over polarisations. The film is free-standing and has that mean ε, and the sunlight is AM1.5G. The sphere is far smaller than the wavelength, and a value for a range is a mean over photon energy. The dip is the lowest clear local minimum from 390 to 750 nm, and its place is only rough.", "The lowest plasmon is taken as the first energy at which ε₁ rises through zero with an ε₂ under 2, or under 5 if that zero is sharp. The strongest peak of energy loss can lie far higher. Over 8 eV ε₁ often grazes zero, so the plasmon can be many eV wide, and another zero could have counted. Its energy hasn't been tested against measurement."], "structure": {"cell": {"a": 3.885, "b": 11.979, "c": 3.999}, "sites": [["Nb", "4c", 0, 0.1004, 0.25], ["Rh", "4c", 0, 0.7505, 0.25], ["Pt", "4c", 0, 0.4219, 0.25]], "relaxed_in": "r²SCAN", "starting_structure": "a calculated one from the Alexandria database"}, "values": {"unscreened_plasma_energy_of_free_electrons_eV": 4.32, "least_unscreened_plasma_energy_over_polarisations_eV": 3.41, "polarisation_of_plasmon_and_onset": "along a", "lowest_plasmon_eV": 12.81, "interband_onset_eV": null, "reflectance_percent": {"450 nm": 54, "550 nm": 56, "633 nm": 60, "650 nm": 60}, "permittivity_at_633_nm": {"ε1": 2.3, "ε2": 33}, "dip_in_reflectance": {"wavelength_nm": 440, "reflectance_percent": 54}, "interband_ε2": {"0.5 eV": 71, "0.75 eV": 53, "1 eV": 38, "1.25 eV": 35, "1.5 eV": 37, "2 eV": 32, "3 eV": 27, "5 eV": 12}, "colour_CIELAB": {"L*": 80, "a*": 1, "b*": 2, "C*": 3}, "sunlight_absorbed_by_an_opaque_piece_percent": 39, "daylight_through_a_10_nm_film_percent": 16, "width_of_hyperbolic_range_eV": 0.0, "absorption_of_a_small_sphere_in_water_um2_per_um3": {"400 to 700 nm": 8.8, "700 to 1350 nm": 3.6}, "mean_interband_ε2_from_800_to_2500_nm": 44}, "ground_state": {"method": "r²SCAN", "program": "dft", "energy_above_hull_meV_per_atom": 35, "magnetic_order": "none"}, "notes_on_the_results": {"notes": ["The free electrons' plasma energy is 4.32 eV (4.8 along a, 3.4 along b and 4.7 along c). The plasmon is given for light polarised along a, where the crystal conducts best. That polarisation's ε₁ first rises through zero at 0.99 eV, but with an ε₂ of 28 that is too damped to count as a plasmon. The lowest zero that is sharp, or has little loss, is the plasmon at 12.81 eV.", "For light polarised along a, the ε₂ of the transitions between bands is already over 1 at 0.3 eV, the lowest energy that is looked at, so no onset is given. A clear window, in which it stays under 1 just above the plasmon, is looked for only where the plasmon lies under 5 eV.", "At 633 nm, by axis, ε is 6.8 + 27i along a, −3.0 + 44i along b and 3.3 + 28i along c. Depending on the polarisation, it reflects 55% along a, 67% along b and 57% along c, a contrast of 11 points by the unrounded values.", "The absorption of a small sphere of it in water has no strong, clear peak between 0.5 and 5 eV, but rises to 40 μm² per μm³ by 5 eV. The sphere's plasmon needs ε₁ near −3.5 and a small ε₂.", "From 0.69 eV to 1.31 eV, ε₁ is negative for one polarisation and positive for another, and that is the widest of several such stretches. But to count as hyperbolic it has to be larger in size than ε₂ in both, and no such range is 0.05 eV wide. Within that stretch it comes nearest at 0.91 eV, where ε is −5.3 + 32i along a, 11 + 47i along b and −12 + 53i along c."]}, "run_times": {"this_property": ["r²SCAN single point with independent-particle optics (6 atoms, 648 k-points, 324-point k-mesh for the optics, 109 bands, k·p interpolation between the k-points): 67 s on 4 vCPUs (AMD EPYC)."]}}